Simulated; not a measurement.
{"formula": "BaSiN2", "space_group": "Cmce", "property": "point defect", "of": {"defect": "N vacancy", "site": ["N", "8f", 0, 0.1012, 0.4201]}, "method": {"name": "r²SCAN supercell at one k-point, searched from several starting structures in PBEsol, corrected for its size, and set against HSE06's band edges", "program": "VASP 6.6.1, with our DFT code for the band edges and the permittivity, and pydefect 0.10.1 for the correction", "known_error": "Seven anion vacancies' levels were 0.6 eV from measured ones on average; formation energies were 0.5 eV off for Schottky and Frenkel pairs, nearly all in halides, and a like calculation of neutral oxygen vacancies was 0.8 eV off."}, "notes": ["The remaining notes are on the crystal's structure and ground state.", "The gap in r²SCAN is typically 20 to 30% too narrow, by our tests."], "caution": "Some of these results are doubtful; see the notes after them.", "structure": {"cell": {"a": 5.612, "b": 11.447, "c": 7.594}, "sites": [["Ba", "8f", 0, 0.1639, 0.0639], ["Si", "8f", 0, 0.0487, 0.6402], ["N", "8e", 0.25, 0.4045, 0.25], ["N", "8f", 0, 0.1012, 0.4201]], "relaxed_in": "r²SCAN", "starting_structure": "a measured one from the Crystallography Open Database"}, "values": {"host_band_gap_eV": 4.12, "stable_charges": [3, 2, 1, 0, -1], "transition_levels": [{"charges": "+3/+2", "above_valence_band_eV": 0.22, "below_conduction_band_eV": 3.9}, {"charges": "+2/+1", "above_valence_band_eV": 0.63, "below_conduction_band_eV": 3.49}, {"charges": "+1/0", "above_valence_band_eV": 2.99, "below_conduction_band_eV": 1.13}, {"charges": "0/-1", "above_valence_band_eV": 3.19, "below_conduction_band_eV": 0.93}], "formation_energy_with_fermi_level_at_valence_band_top_eV": {"+3": -1.47, "+2": -1.25, "+1": -0.62, "0": 2.38, "-1": 5.57, "-2": 9.73}, "formation_energy_with_fermi_level_in_mid_gap_eV": 1.44, "growth_for_these_energies": {"favours_the_defect": "most", "chemical_potentials_from_elements_at_0_K_eV": {"N": -2.21}, "in_equilibrium_with": ["solid BaSi from the Materials Project"]}, "opposite_growth": {"chemical_potentials_from_elements_at_0_K_eV": {"N": -1.03}, "in_equilibrium_with": ["N₂ gas at 1000 K and 1 bar"], "adds_to_formation_energy_eV": 1.18}, "unpaired_electrons": {"+3": 0, "+2": 1, "+1": 0, "0": 1, "-1": 0}, "capture_of_a_carrier": {"charge_before": 0, "captures": "hole", "zero_phonon_line_eV": 2.99, "relaxation_energy_eV": 0.89, "mean_phonon_energy_meV": 58, "huang_rhys_factor": 15.4, "classical_barrier_to_nonradiative_capture_eV": 1.24, "emission_peak_if_radiative_eV": 2.1, "emission_width_at_300_K_eV": 0.59}}, "ground_state": {"method": "r²SCAN", "program": "our DFT code", "energy_above_hull_meV_per_atom": 0, "magnetic_order": "none"}, "notes_on_the_results": {"notes": ["Charges from +3 to −3 were calculated, in a supercell of 64 atoms whose images lie 9.9 Å apart. There, at one mean-value k-point, away from Γ, VASP relaxed 17 defect structures with PBEsol, and then, with r²SCAN, the best at each charge that the defect held. A relaxation stops, often at its first step in the second functional, once it is predicted to gain under 4 meV more in the first or 8 meV in the second, and that gain is counted. One that runs out of steps may have up to 50 meV left. The size correction (after Kumagai and Oba) uses a static permittivity of 14.2 to 15.8 by axis. Of two sites it is on the one that is lowest at a charge of +3, by 0.29 eV in PBEsol. Its other charges were started only there, and on another site its levels may differ.", "Aligned by the mean electrostatic potential, HSE06's valence-band top lies 0.57 eV below r²SCAN's, and its conduction-band bottom 0.21 eV above r²SCAN's, whose gap is 3.34 eV with the supercell's settings. Unless it is said below, a deep level stays put while those edges move, so its depth changes by that edge's shift.", "At a charge of +3, its 2 nearest Si (at first 1.78 Å away) move about 0.3 Å outwards. At a charge of +2, with one unpaired electron and 52% of the atoms' spin on four N, its 2 nearest Si (at first 1.78 Å away) move about 0.15 Å outwards. At a charge of +1, its 2 nearest Si (at first 1.78 Å away) move by under 0.05 Å on average. At a charge of 0, with one unpaired electron and 49% of the atoms' spin on two Si and one Ba, its 2 nearest Si (at first 1.78 Å away) move by under 0.05 Å on average. At a charge of −1, its 2 nearest Si (at first 1.78 Å away) move about 0.05 Å inwards.", "At a charge of 0 the defect can capture a hole from the valence-band top, which frees 2.99 eV. The atoms then move, by 3.3 amu^½ Å in mass-weighted distance, and give 0.89 eV to phonons, so the emission peaks at 2.10 eV. Of that relaxation, 0.24 eV is the correction for the cell's size, mostly for the ions' polarisation beyond it. The motion and its forces are only those within the cell. By the forces that set off that motion, the phonons' mean energy is 58 meV, and so the Huang–Rhys factor is 15. That makes the band 0.53 eV wide at half its height in the cold, and 0.59 eV at 300 K. The two states' parabolas cross 1.2 eV up, which is the classical barrier to capture without light. Any error in HSE06's gap passes into these energies. Stiff modes rule the phonons' mean energy, so the Huang–Rhys factor is a lower bound. In our tests in GaN, this method's emission peaks were 0.15 to 0.9 eV too low.", "That near the valence-band top, and at so high a charge, (+3/+2) may not lie in the gap at all, given the error of the correction for the cell's size.", "These numbers aren't settled, and are only for information. With the Fermi level at the valence-band top, the formation energy came out at 14.69 eV at a charge of −3.", "N₂ is taken as no richer than at 1000 K and 1 bar, and all else is at 0 K. With the Fermi level less than 0.62 eV above the valence-band top its energy is below zero, so it would form until it had pushed the Fermi level back.", "The level (+3/+2) lies inside r²SCAN's own valence band, and would leave the gap if it moved with that edge to HSE06's. The charge 0 is stable by only 0.10 eV, which is within this method's error, so it may not be stable at all. HSE06 often makes so wide a gap too narrow, by a few tenths of an eV or, in the widest, by over 2 eV, so levels may lie further from one edge or both than is given, and one just inside the true gap may be missed. The edges' error also passes into the formation energies of charged states, and of those with a shallow or localised carrier."]}, "run_times": {"this_property": ["Our DFT code, r²SCAN single point (16 atoms, 45 k-points): 7 s on 4 vCPUs (AMD EPYC).", "Our DFT code, HSE06 single point with band energies (16 atoms, 32 k-points, bands at 4 k-points): 44 s on 16 vCPUs (AMD EPYC).", "Our DFT code, r²SCAN single point with band energies (16 atoms, 90 k-points, bands at 4 k-points): 12 s on 4 vCPUs (AMD EPYC).", "Our DFT code, r²SCAN DFPT Γ-point phonons, permittivity and Born charges with their ground state (16 atoms, 45 k-points, further k-points of its own for the field's response): 33 s on 16 vCPUs (AMD EPYC).", "pydefect, finite-size charge corrections, 22 runs: 2 to 3 s each on 4 vCPUs, summing to 53 s.", "Its runs, timed or not, include those on the perfect crystal, and any on an element, but not those behind its hull of competing phases."]}}